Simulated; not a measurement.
{"formula": "ZnTa2O6", "space_group": "P321", "property": "Pockels effect", "method": {"name": "r²SCAN perturbation theory for χ⁽²⁾, the Raman tensors, the Born charges and the vibrations at Γ, in a clamped cell at 0 K and at low optical frequency", "program": "The DFT code, with our own scripts for combining those by Veithen, Gonze and Ghosez's formula", "known_error": "In our tests on ten bulk crystals with gaps over 1.5 eV in r²SCAN, a main entry was typically 16% from the measured one and 0.6 to 1.3 times it, but three or four times off against films of AlN and GaN, and other entries were rougher."}, "notes": ["r is in Voigt's notation, with x along a and z along c. Symmetry gives the entries that aren't listed, and all change sign in the inverted crystal.", "Each largest value is over all polarisations of the light and directions of the field. The field's sense, which isn't given, is the one that makes r positive, and its parts' signs follow that.", "A field E changes the refractive index n by −n³rE/2.", "r²SCAN can make the gap of an oxide of Zn far too narrow and the electrons' response too large, as in our tests it made ZnO's d₃₃ three times what Zu et al. (arXiv:2304.14532) measured.", "The values leave out spin–orbit coupling.", "The remaining notes are on the crystal's structure and ground state.", "In a wide-gap oxide of Ti, V, Nb, Ta, Mo or W, the gap in r²SCAN is typically 0 to 15% below the measured edge of absorption, by our tests."], "structure": {"cell": {"a": 8.702, "c": 4.572}, "sites": [["Zn", "1a", 0, 0, 0], ["Zn", "2d", "1/3", "2/3", 0.4902], ["Ta", "3e", 0.6371, 0, 0], ["Ta", "3f", 0.3027, 0, 0.5], ["O", "6g", 0.0995, 0.541, 0.7392], ["O", "6g", 0.111, 0.8786, 0.7624], ["O", "6g", 0.2105, 0.7805, 0.2557]], "relaxed_in": "r²SCAN", "starting_structure": "a calculated one from the Alexandria database"}, "values": {"largest_r_pm_per_V": 1.49, "largest_n3r_pm_per_V": 17.5, "largest_n3r_over_the_permittivity_along_the_field_pm_per_V": 0.69, "of_the_largest_r": {"light_polarised": "at θ = 57° from z and φ = 30° from x", "field": "along b", "electrons_part_pm_per_V": 0.03, "ions_part_pm_per_V": 1.47, "clamped_permittivity_along_the_field": 25.5, "vibrations_that_give_most": [{"frequency_cm-1": 271, "part_pm_per_V": 0.95, "kinetic_energy": "85% on O"}]}, "r_pm_per_V": {"r41": 0.96, "r11": 0.88}, "electrons_parts_pm_per_V": {"r41": 0.0, "r11": 0.04}, "ions_parts_pm_per_V": {"r41": 0.96, "r11": 0.84}, "refractive_indices_for_light_polarised": {"across c": 2.234, "along c": 2.361}}, "ground_state": {"method": "r²SCAN", "program": "dft", "energy_above_hull_meV_per_atom": 17, "magnetic_order": "none"}, "notes_on_the_results": {"notes": ["The electrons' response keeps r²SCAN's own gap, which is about 3.6 eV on its k-mesh, though a mesh can miss the band edges. The cell is clamped, as above its acoustic resonances, so the part that a piezoelectric strain adds is left out.", "The product n³r is largest for about the same light and field as r.", "The ratio of n³r to the clamped permittivity along the field is largest for about the same light and field as r.", "The remaining notes are on the crystal's structure and ground state.", "The crystal lies 17 meV per atom above another structure of this formula, a measured one (COD 2002311) in space group Pbcn."]}, "run_times": {"this_property": ["r²SCAN DFPT Raman tensors and χ⁽²⁾ with their ground state (27 atoms, 16 k-points, 45-point k-mesh for the density and further k-points of its own for the field's response): 77 s on 16 vCPUs (AMD EPYC).", "r²SCAN DFPT Γ-point phonons, permittivity and Born charges with their ground state (27 atoms, 36 k-points, further k-points of its own for the field's response): 83 s on 16 vCPUs (AMD EPYC).", "Together these used 43 vCPU-minutes."]}}